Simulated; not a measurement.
{"formula": "K3MgPu2O9", "space_group": "P-3m1", "property": "relaxed structure and formation energy", "method": {"name": "r²SCAN", "program": "dft", "known_error": "On compounds of Pa to Cm in our tests, with or without rVV10, it missed over 50 measured formation enthalpies by 0.07 to 0.08 eV per atom and 147 volumes by 2.2% on average."}, "notes": ["A learned potential took the relaxation's first steps, and DFT finished it. No distortion of lower symmetry was looked for, except any that an order of spins or orbitals brings, so the crystal may be unstable against one.", "The values with spin–orbit coupling rest on a further run, with no atom moved and the spins started along c. All the others leave it out. With Pa to Cm we haven't tested the coupling's effect on the formation energy against measurement, and it can differ much between functionals and between programs.", "The hull is built from a list of measured and predicted phases of these elements, in the same method. Most of those were relaxed by a learned potential and then loosely by DFT, which in a few left the potential's cell as it was.", "In our tests the cohesive energies of Th to Cm missed by up to 1 eV per atom.", "The density takes Pu's mass number as 244.", "A label such as K1 counts that element's sites, in the structure's order.", "The formation energy is relative to bcc K, hcp Mg, distorted δ-Pu (not its usual form, antiferromagnetic in r²SCAN, unlike the real metal) and O₂ molecules.", "Our list of phases has no other structure of this formula, so none was compared.", "A partly filled 5f shell has several states in r²SCAN, and a calculation can end in one that is up to 0.1 eV per atom above the lowest, with another gap and another ranking of the magnetic orders.", "The moments on plutonium are the spins alone, without the orbital moment, which opposes the spin and is usually as large or larger. The real moments on plutonium, and their order, may be quite different, or they may vanish.", "Plutonium has no stable isotope, so this crystal is radioactive.", "With spin–orbit coupling a gap in r²SCAN is usually too narrow, so it needn't be nearer the real one than the gap without.", "r²SCAN can choose the wrong magnetic order, or give one to a crystal that really has none."], "caution": "Some of these results are doubtful; see the notes after them.", "values": {"formation_energy_eV_per_atom": -2.468, "energy_above_hull_meV_per_atom": 53, "cohesive_energy_eV_per_atom": 4.89, "band_gap_eV": 0.52, "gap_is_direct": false, "least_direct_gap_eV": 0.7, "density_g_per_cm3": 6.05, "volume_Å3_per_atom": 14.16, "magnetic_order": "ferrimagnetic", "kind_of_order_is_decided_in_this_method": false, "net_moment_μB_per_formula_unit": 1.0, "formation_energy_with_spin_orbit_eV_per_atom": -2.541, "band_gap_with_spin_orbit_eV": 0.41, "dimensions_of_bonding": 3, "is_polar": false, "nearest_neighbours_Å": {"Pu–O": 1.96, "Mg–O": 2.13, "K–O": 2.88}, "neighbours": {"K1": "12 O (6 at 2.92 and 6 at 2.93 Å) [KO₁₂ cuboctahedron]", "K2": "12 O (3 at 2.88, 6 at 2.92 and 3 at 2.97 Å) [KO₁₂ cuboctahedron]", "Mg": "6 O at 2.13 Å [MgO₆ octahedron]", "Pu": "6 O (3 at 1.96 and 3 at 2.11 Å) [PuO₆ octahedron]", "O1": "2 Pu at 2.11 Å (180° apart) and 4 K (2 at 2.92 and 2 at 2.97 Å)", "O2": "1 Pu at 1.96 Å, 1 Mg at 2.13 Å and 4 K (1 at 2.88, 2 at 2.92 and 1 at 2.93 Å)"}, "shortest_distances_of_other_pairs_Å": {"K–Pu": 3.47, "K–Mg": 3.56}, "lowest_mixture_of_other_formulas": [{"formula": "K5Pu3O12", "space_group": "P-62m", "share_of_atoms": 0.667, "formation_energy_eV_per_atom": -2.46, "structure_is_from": "Alexandria"}, {"formula": "K2Pu2O7", "space_group": "P-1", "share_of_atoms": 0.183, "formation_energy_eV_per_atom": -2.639, "structure_is_by_analogy": true}, {"formula": "MgO", "space_group": "Fm-3m", "share_of_atoms": 0.133, "formation_energy_eV_per_atom": -2.973, "structure_is_from": "the Materials Project"}, {"formula": "O2", "space_group": "C2/m", "share_of_atoms": 0.017, "formation_energy_eV_per_atom": -0.028, "structure_is_from": "the Materials Project"}], "energy_above_that_mixture_meV_per_atom": 53}, "structure": {"cell": {"a": 5.845, "c": 7.179}, "sites": [["K", "1a", 0, 0, 0], ["K", "2d", "1/3", "2/3", 0.3409], ["Mg", "1b", 0, 0, 0.5], ["Pu", "2d", "1/3", "2/3", 0.8235], ["O", "3e", 0.5, 0, 0], ["O", "6i", 0.1721, 0.8279, 0.6714]], "relaxed_in": "r²SCAN", "before_relaxation": {"source": "a calculated one from the Alexandria database", "space_group": "P-3m1", "cell": {"a": 5.906, "c": 7.258}, "sites": [["K", "1a", 0, 0, 0], ["K", "2d", "1/3", "2/3", 0.342], ["Mg", "1b", 0, 0, 0.5], ["Pu", "2d", "1/3", "2/3", 0.8259], ["O", "3e", 0.5, 0, 0], ["O", "6i", 0.1724, 0.8276, 0.6726]]}}, "notes_on_the_results": {"notes": ["Through its 6 O, Mg shares corners with 6 Pu. Through its 6 O, Pu shares corners with 3 Mg and 3 Pu (Pu–O–Pu 180°). That count leaves out K.", "The magnetic order is undecided, since the lowest states are too close to rank with confidence.", "A distortion to a lower symmetry strains the crystal by up to 0.3% and shifts atoms by up to 0.06 Å, which is averaged out in the structure that is given. Before that averaging, half of Pu has 6 O at 1.96 to 2.18 Å and half has 6 O at 1.95 to 2.06 Å.", "The band gap is indirect, from M to A. Both edges of the gap belong to the majority spin. The least direct gap within one spin lies at a point near k = (0, 0.32, 0.22). r²SCAN puts the filled 5f levels of plutonium too high and the empty ones too low, so the real gap may be much wider than r²SCAN's, as it was by 1.5 to 2 eV in our tests of three dioxides. Here k is in the reciprocal axes of the conventional cell.", "Spin–orbit coupling changes the gap by at most a third, and on average narrows the direct gaps by under a third of the least one, so the bands are taken not to be inverted by it."]}, "run_times": {"relaxation_and_ground_state": ["The learned potential PET-OMat, first guess at the structure, which DFT may not use (15 atoms): 11 s on 4 vCPUs (Intel Xeon).", "r²SCAN single point, 14 runs (15 atoms): from 12 s (100 k-points, light settings) to 2.1 min (72 k-points, spin-polarised, light settings) on 4 vCPUs (Intel Xeon), summing to 16 min.", "r²SCAN single point, 35 runs (spin-polarised): from 8 s (30 atoms, 50 k-points, light settings) to 1.9 min (30 atoms, 72 k-points, light settings) on 16 vCPUs, summing to 31 min.", "r²SCAN relaxation, 5 runs (spin-polarised): from 95 s (15 atoms, 243 k-points, 6 steps) to 6.2 min (15 atoms, 90 k-points, 19 steps) on 16 vCPUs (Intel Xeon), summing to 15 min.", "r²SCAN single point with band energies, 4 runs (15 atoms, spin-polarised): from 30 s (180 k-points, bands at 32 k-points) to 60 s (180 k-points, bands at 11 k-points) on 16 vCPUs, summing to 2.8 min.", "r²SCAN+SOC single point with band energies, 2 runs (15 atoms, 60 k-points): 5.5 min (bands at 17 k-points) and 14 min (with a search for the band edges over many further k-points) on 16 vCPUs (Intel Xeon).", "Together these used 19 vCPU-hours."]}}